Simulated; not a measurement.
{"formula": "ScZrNiZn", "space_group": "F-43m", "property": "plasma frequency and Fermi velocity", "method": {"name": "r²SCAN", "program": "The DFT code and BoltzTraP2 26.3.1", "known_error": "In our tests on 28 metals, its plasma frequencies missed the measured ones by 13% in the median and were mostly too high, most of all in the magnets Fe and FeSn, at 1.7 and 2.6 times the measured."}, "notes": ["BoltzTraP2 interpolated the bands from 356 irreducible k-points. The sums over the Fermi surface are at 300 K, without spin–orbit coupling, averaged over magnetic domains. The plasma frequency is Drude's, unscreened. All electrons are taken to have one mean free path λ, which isn't calculated. Correlations that make electrons heavier are left out.", "These are the figures of the magnetic order that is given, and can change much with that order."], "caution": "The crystal's structure or ground state is in some doubt; see the notes after the results.", "values": {"plasma_frequency_eV": 3.47, "rms_fermi_velocity_1e5_m_per_s": 3.06, "resistivity_times_mean_free_path_1e-16_ohm_m2": 13.3}, "structure": {"cell": {"a": 6.505}, "sites": [["Sc", "4a", 0, 0, 0], ["Zr", "4b", 0.5, 0.5, 0.5], ["Ni", "4c", 0.25, 0.25, 0.25], ["Zn", "4d", 0.75, 0.75, 0.75]], "relaxed_in": "r²SCAN", "starting_structure": "a calculated one from the Alexandria database"}, "ground_state": {"method": "r²SCAN", "program": "dft", "energy_above_hull_meV_per_atom": 108, "magnetic_order": "antiferromagnetic"}, "notes_on_the_results": {"notes": ["On their own k-mesh, these sums have 0.84 states per eV and atom at the Fermi level.", "The remaining notes are on the crystal's structure and ground state.", "Only some starts reach its moments, and DFT often gives such a metal moments that the real one lacks, so this one's may not be real."]}, "run_times": {"this_property": ["r²SCAN single point with band energies, 5 runs (8 atoms, 1,728 k-points, spin-polarised): from 29 s (bands at 60 k-points) to 58 s (bands at 320 k-points) on 16 vCPUs (AMD EPYC), summing to 3.6 min.", "BoltzTraP2, band interpolation and Boltzmann transport, 3 runs (8 atoms): from 6 s (16 bands, 144 irreducible k-points) to 8 s (16 bands, 356 irreducible k-points) on 4 vCPUs (Intel Xeon), summing to 21 s.", "Together these used 59 vCPU-minutes."]}}